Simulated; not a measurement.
{"formula": "YHf3Fe8", "space_group": "R3m", "property": "orbital make-up of the electronic states", "method": {"name": "r²SCAN, with Löwdin's projections of the states", "program": "our DFT code", "known_error": "In our tests on 61 crystals, our DFT code and VASP agreed within 0.05 eV on a centre and 1 point on a share nine times in ten, but another choice of orbitals often changes a share by 10 to 60% of itself, and typically moves a centre by 0.1 eV, or by 0.3 for an early metal's d and 0.7 for a metal's p."}, "notes": ["Our DFT code projects the states on free atoms' orbitals, made orthogonal by Löwdin's method, and our own script averages over energy, so counts and shares are approximate.", "A shell's centre is the mean energy of the middle 80% of its filled states, over all its element's atoms, and its marks are the means around their 10% and 90% points. Its count includes its share of the bonds, so a formally empty shell has one too.", "Energies are from the Fermi level, and states are counted down to −12 eV, or −17 for Y 4d and Hf 5d. A shell may have gaps between its marks, so its centre is a mean and needn't be a level. Weight in a distant band can pull a mark far out, and the centre too.", "Densities of states are of both spins, and are converged to about 5%, except beside narrow peaks and in dips. Those at the Fermi level are averaged over about 0.1 eV, so beside a steep edge they take in its tail.", "The rest of the states lies in shells that aren't named, such as most elements' outer s, or in no orbital, as between the atoms. Most metals' empty p shells aren't projected on, so their neighbours' counts and shares take in part of that weight.", "The d shell of Y is wide enough to take in part of the neighbours' states, so its weight in the filled states and at the Fermi level can be too high.", "These states are calculated without spin–orbit coupling, which would split Hf 5d.", "The remaining notes are on the crystal's structure and ground state.", "r²SCAN puts the magnetic metals Cr, Fe and Co too low in energy beside many of their compounds, so one that has been made can seem unstable, most of all where that element is among its competing phases.", "r²SCAN can give a metal moments that are too large, or that the real one lacks, and can choose the wrong order."], "values": {"filled_shells": {"Y 4d": {"electrons_per_atom": 2.5, "centre_eV": -2.26, "lower_mark_eV": -4.5, "upper_mark_eV": -0.7}, "Hf 5d": {"electrons_per_atom": 3.1, "centre_eV": -2.29, "lower_mark_eV": -4.5, "upper_mark_eV": -0.8}, "Fe 3d": {"electrons_per_atom": 6.7, "centre_eV": -2.43, "lower_mark_eV": -4.1, "upper_mark_eV": -0.9}}, "states_at_the_fermi_level_per_eV_per_atom": 0.52, "mean_states_per_eV_per_atom_in_ranges_from_the_fermi_level": {"−1.5 to 0 eV": 1.24, "−0.3 to 0 eV": 0.35, "0 to 0.3 eV": 0.48, "0 to 1.5 eV": 0.89}, "shares_at_the_fermi_level_percent": {"Fe 3d": 49, "Hf 5d": 23, "Y 4d": 6, "the rest": 22}, "states_at_the_fermi_level_per_eV_per_atom_of_its_element": {"Y 4d": 0.35, "Hf 5d": 0.48, "Fe 3d": 0.38}}, "structure": {"cell": {"a": 5.026, "c": 24.656}, "sites": [["Y", "3a", 0, 0, 0], ["Hf", "3a", 0, 0, 0.126], ["Hf", "3a", 0, 0, 0.4999], ["Hf", "3a", 0, 0, 0.6234], ["Fe", "3a", 0, 0, 0.3123], ["Fe", "3a", 0, 0, 0.8126], ["Fe", "9b", 0.166, 0.834, 0.3976], ["Fe", "9b", 0.1675, 0.8325, 0.8942]], "relaxed_in": "r²SCAN", "starting_structure": "a calculated one from the Alexandria database"}, "ground_state": {"method": "r²SCAN", "program": "our DFT code", "energy_above_hull_meV_per_atom": 32, "magnetic_order": "ferrimagnetic"}, "notes_on_the_results": {"notes": ["Within 1.5 eV of the Fermi level the density of states, per eV and atom and averaged over about 0.1 eV, is highest (2.30) at −1.05 eV. It stays above half of that from −1.78 to −0.63 eV, which reaches beyond those 1.5 eV. Within 1.5 eV of the Fermi level it is lowest (0.23) at −0.30 eV."]}, "run_times": {"this_property": ["Our DFT code, r²SCAN single point with density of states (12 atoms, 8×8×8 k-mesh, 15×15×15 k-mesh for the density of states, spin-polarised): 4.4 min on 16 vCPUs (AMD EPYC)."]}}